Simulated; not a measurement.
{"formula": "IrBrCl2", "space_group": "Cm", "property": "spin–orbit splittings at the band edges", "method": {"name": "r²SCAN with spin–orbit coupling", "program": "dft", "known_error": "In our tests on 11 semiconductors with no atom heavier than tellurium, r²SCAN's split-off energies were typically 5% under the measured ones (in Carrier and Wei, arXiv:cond-mat/0403409), while its gaps are usually too narrow, and its spin splittings have had only one test against measurement (Sakano et al., arXiv:1205.3005)."}, "notes": ["The bands, and so the gap, were made self-consistent with spin–orbit coupling, with no atom moved.", "Coordinates of k are in the reciprocal axes of the conventional cell.", "The remaining notes are on the crystal's structure and ground state.", "In our tests on compounds of Rh, Ir, Pd, Pt or Au with oxygen or a halogen, the gap in r²SCAN+rVV10 was typically 30 to 50% narrower than HSE06's, which may itself be too wide."], "caution": "The crystal's structure or ground state is in some doubt; see the notes after the results.", "values": {"r²SCAN_gap_without_the_coupling_eV": 1.99, "r²SCAN_gap_with_the_coupling_eV": 1.9, "valence_top_at": "near k = (0.47, 0.58, −0.17)", "conduction_bottom_at": "near k = (0.61, 0, 0.33)", "valence_spin_splitting_meV": 15, "valence_spin_splitting_coefficient_α_eV_Å": 0.06, "conduction_spin_splitting_meV": 15}, "structure": {"cell": {"a": 6.167, "b": 10.581, "c": 5.852, "beta": 91.97}, "sites": [["Ir", "4b", 0, 0.1654, 0], ["Br", "4b", 0.1612, 0.3305, 0.7607], ["Cl", "2a", 0.1457, 0, 0.7844], ["Cl", "2a", 0.8652, 0, 0.2279], ["Cl", "4b", 0.3297, 0.1783, 0.2192]], "relaxed_in": "r²SCAN+rVV10", "starting_structure": "a calculated one from the Alexandria database"}, "ground_state": {"method": "r²SCAN+rVV10", "program": "dft", "energy_above_hull_meV_per_atom": 13, "magnetic_order": "none"}, "notes_on_the_results": {"notes": ["Without the coupling, the valence edge at the zone-boundary point k = (0.5, 0.5, 0) has three levels within 463 meV. With it, the second pair of levels there lies 367 meV lower than the first, and the third 623 meV lower. The closest fit to one threefold level has a split-off energy of 317 meV. That doesn't count as a value, since levels so far apart may be unrelated, and fit by chance.", "Without the coupling, the conduction edge isn't a threefold level that lies clear of the other bands, so it gets no split-off energy.", "Spins at the valence edge: the band's two branches lie 15 meV apart. The edge lies 0.189 Å⁻¹ from the zone-boundary point k = (0.5, 0.5, 0), where time reversal makes them meet, and 5.6 meV higher than the band there. Near that point they part by 2αk, with a linear coefficient α of 0.06 eV Å roughly along [0 2 −1] and under 0.05 across it. The spins mix Rashba's pattern with a radial one. Their component along any one axis makes up at most 70% of their squared length, with each direction of k weighted by its splitting squared. The points that are equivalent to it, or nearly, have other axes, and over them all the share is 54%. Rashba's pattern makes up 35% of the spins' squared length, with the same weights.", "Spins at the conduction edge: the band's two branches lie 15 meV apart, with their spins along [0 1 0]. The edge is a valley away from the k-points at which time reversal makes them meet, so it has no linear coefficient.", "The remaining notes are on the crystal's structure and ground state.", "Another structure of this formula, one from OQMD in space group C2/m, lies 10 meV per atom below the crystal."]}, "run_times": {"this_property": ["r²SCAN single point, 2 runs (8 atoms): 9 s (60 k-points) and 26 s (192 k-points) on 4 vCPUs (Intel Xeon).", "r²SCAN single point with band energies, 3 runs (8 atoms, 60 k-points): from 24 s (bands at 25 k-points) to 41 s (bands at 76 k-points) on 4 vCPUs (Intel Xeon), summing to 91 s.", "r²SCAN+SOC single point with band energies (8 atoms, 60 k-points, with a search for the band edges over many further k-points): 26 s on 16 vCPUs (Intel Xeon).", "Together these used 15 vCPU-minutes."]}}